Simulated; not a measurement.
{"formula": "AgZnAl14", "space_group": "Amm2", "property": "electric field gradients and quadrupole couplings", "method": {"name": "r²SCAN", "program": "dft", "known_error": "In our tests on 74 crystals, 83 quadrupole couplings of various elements lay typically 10% from the measured ones, and within 25% four times in five, though small ones can be far off."}, "notes": ["The gradients are for atoms at rest. Vzz is the tensor's principal value of largest size. A coupling is the size of eQVzz/h, for the isotope's tabulated quadrupole moment Q (Stone, IAEA, INDC(NDS)-0833, 2021). A site's number counts its element's sites in the structure's order."], "caution": "Some of these results are doubtful; see the notes after them.", "structure": {"cell": {"a": 9.277, "b": 5.667, "c": 9.733}, "sites": [["Ag", "2a", 0, 0, 0], ["Zn", "2a", 0, 0, 0.4997], ["Al", "2b", 0.5, 0, 0.1654], ["Al", "2b", 0.5, 0, 0.6656], ["Al", "4c", 0.2497, 0, 0.3331], ["Al", "4c", 0.2505, 0, 0.8318], ["Al", "4d", 0, 0.2491, 0.2511], ["Al", "4e", 0.5, 0.2503, 0.4163], ["Al", "8f", 0.2487, 0.2479, 0.5835]], "relaxed_in": "r²SCAN", "starting_structure": "a calculated one from the Alexandria database"}, "values": {"sites": {"Ag": {"Vzz_1e21_V_per_m2": -1.52, "asymmetry": 0.64}, "Zn": {"Vzz_1e21_V_per_m2": -1.22, "asymmetry": 0.9, "isotope": "67Zn", "quadrupole_coupling_size_MHz": 3.6, "highest_NQR_line_MHz": 0.969}, "Al1": {"Vzz_1e21_V_per_m2": -0.16, "asymmetry": 0.6, "Vzz_axis": "along c", "isotope": "27Al", "quadrupole_coupling_size_MHz": 0.573, "highest_NQR_line_MHz": 0.162}, "Al2": {"Vzz_1e21_V_per_m2": 0.16, "asymmetry": 0.93, "Vzz_axis": "along a", "isotope": "27Al", "quadrupole_coupling_size_MHz": 0.568, "highest_NQR_line_MHz": 0.152}, "Al3": {"Vzz_1e21_V_per_m2": 0.35, "asymmetry": 0.12, "Vzz_axis": "at 73° to its shortest bond (to Al)", "isotope": "27Al", "quadrupole_coupling_size_MHz": 1.23, "highest_NQR_line_MHz": 0.368}, "Al4": {"Vzz_1e21_V_per_m2": 0.42, "asymmetry": 0.03, "Vzz_axis": "at 80° to its shortest bond (to Al)", "isotope": "27Al", "quadrupole_coupling_size_MHz": 1.47, "highest_NQR_line_MHz": 0.442}, "Al5": {"Vzz_1e21_V_per_m2": -0.83, "asymmetry": 0.69, "Vzz_axis": "along a", "isotope": "27Al", "quadrupole_coupling_size_MHz": 2.95, "highest_NQR_line_MHz": 0.82}, "Al6": {"Vzz_1e21_V_per_m2": 0.14, "asymmetry": 0.26, "Vzz_axis": "along a", "isotope": "27Al", "quadrupole_coupling_size_MHz": 0.507, "highest_NQR_line_MHz": 0.15}, "Al7": {"Vzz_1e21_V_per_m2": 0.61, "asymmetry": 0.28, "Vzz_axis": "at 85° to its shortest bond (to Al)", "isotope": "27Al", "quadrupole_coupling_size_MHz": 2.18, "highest_NQR_line_MHz": 0.644}}}, "ground_state": {"method": "r²SCAN", "program": "dft", "energy_above_hull_meV_per_atom": 36, "magnetic_order": "none"}, "notes_on_the_results": {"notes": ["At Al1, a coarser mesh of k-points changes the gradient by 11%.", "At Al2, a coarser mesh of k-points changes the gradient by 18%.", "At Al3, a coarser mesh of k-points changes the gradient by 16%.", "At Al4, a coarser mesh of k-points changes the gradient by 10%.", "At Al7, a coarser mesh of k-points changes the gradient by 8%.", "By Löwdin's projections, Al4's p orbital along the axis of Vzz holds 0.71 electrons, and the two across it 0.69 each on average; Al5's p orbital along the axis of Vzz holds 0.71 electrons, and the two across it 0.80 each on average; Al7's p orbital along the axis of Vzz holds 0.75 electrons, and the two across it 0.70 each on average. These counts move charge from anions to cations, so they compare only between sites with like neighbours, and to about 0.03 electron. In our tests an imbalance of under 0.2 electron followed the gradient poorly.", "At Ag and Zn, a coarser mesh of k-points may change the gradient by up to a quarter, or by 0.04 × 10²¹ V/m² where it is small.", "Where the asymmetry is near 1, Vzz's sign and axis say little."]}, "run_times": {"this_property": ["r²SCAN single point with electric field gradients, 2 runs (16 atoms): 10 s (360 k-points) and 18 s (864 k-points) on 16 vCPUs (AMD EPYC).", "r²SCAN single point (16 atoms, 864 k-points): 29 s on 16 vCPUs (AMD EPYC).", "Together these used 15 vCPU-minutes."]}}